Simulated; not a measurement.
{"formula": "Cs3GaSe3", "space_group": "C2/m", "property": "Bader charges", "method": {"name": "r²SCAN+rVV10, with Bader's analysis of the density", "program": "our DFT code", "known_error": "In our tests on over 100 crystals, our DFT code's and VASP's mean charges of an element differed by 0.01 e in the median, and by about 0.3 e at most, in perchlorates, where our DFT code's match a calculation with all the electrons."}, "notes": ["Sites are numbered by element in the order of the structure's list, and are given only where an element's atoms differ by 0.05 e or more.", "A Bader charge is not an oxidation state: in a salt it's usually smaller, and in an alloy it also counts how the atoms share the space.", "Our own script averages the atoms' charges, and gives any maximum of the density on a bond between two like atoms of a non-metal or metalloid to those atoms.", "The remaining notes are on the crystal's structure and ground state.", "The gap in r²SCAN+rVV10 is typically 20 to 30% too narrow, by our tests."], "caution": "The crystal's structure or ground state is in some doubt; see the notes after the results.", "values": {"mean_charges_e": {"Cs": 0.78, "Ga": 1.05, "Se": -1.13}, "charges_of_unlike_sites_e": {"Se1": -1.06, "Se2": -1.16}, "mean_basin_volumes_Å3": {"Cs": 40.2, "Ga": 14.9, "Se": 42.5}}, "structure": {"cell": {"a": 9.434, "b": 13.613, "c": 8.57, "beta": 104.81}, "sites": [["Cs", "4g", 0, 0.1714, 0], ["Cs", "4h", 0, 0.2627, 0.5], ["Cs", "4i", 0.387, 0, 0.1515], ["Ga", "4i", 0.1595, 0, 0.654], ["Se", "4i", 0.1069, 0, 0.3546], ["Se", "8j", 0.2163, 0.3569, 0.221]], "relaxed_in": "r²SCAN+rVV10", "starting_structure": "a calculated one from the Open Quantum Materials Database"}, "ground_state": {"method": "r²SCAN+rVV10", "program": "our DFT code", "energy_above_hull_meV_per_atom": 8, "magnetic_order": "none"}, "notes_on_the_results": {"notes": ["The remaining notes are on the crystal's structure and ground state.", "The crystal lies 8 meV per atom above another structure of this formula, one from the Materials Project in space group P2_1/c."]}, "run_times": {"this_property": ["Our DFT code, r²SCAN+rVV10 single point with Bader charges (14 atoms, 84 k-points): 41 s on 16 vCPUs (Intel Xeon)."]}}